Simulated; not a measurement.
{"formula": "Mg2CdSe3", "space_group": "Cc", "property": "point defect", "of": {"defect": "Cd on Se's site", "site": ["Se", "4a", 0.3707, 0.0874, 0.1184]}, "method": {"name": "DD-RSH-CAM supercell at one k-point, with the atoms held where r²SCAN+rVV10 left them after a search in PBEsol, and corrected for its size", "program": "VASP 6.6.1, with our DFT code for the band gap and the permittivities, and pydefect 0.10.1 for the correction"}, "notes": ["The remaining notes are on the crystal's structure and ground state.", "The gap in r²SCAN+rVV10 is typically 20 to 30% too narrow, by our tests."], "caution": "Some of these results are doubtful; see the notes after them.", "values": {"host_band_gap_eV": 3.67, "stable_charges": [4, 3, 2, 1, 0], "transition_levels": [{"charges": "+4/+3", "above_valence_band_eV": 0.47, "below_conduction_band_eV": 3.19}, {"charges": "+3/+2", "above_valence_band_eV": 0.63, "below_conduction_band_eV": 3.04}, {"charges": "+2/+1", "above_valence_band_eV": 2.45, "below_conduction_band_eV": 1.22}, {"charges": "+1/0", "above_valence_band_eV": 2.56, "below_conduction_band_eV": 1.11}]}, "structure": {"cell": {"a": 7.327, "b": 12.691, "c": 7.33, "beta": 109.48}, "sites": [["Mg", "4a", 0, 0.0828, 0], ["Mg", "4a", 0.0017, 0.2488, 0.5], ["Cd", "4a", 0.0019, 0.415, 0.001], ["Se", "4a", 0.3707, 0.0874, 0.1184], ["Se", "4a", 0.373, 0.2552, 0.6287], ["Se", "4a", 0.385, 0.4168, 0.129]], "relaxed_in": "r²SCAN+rVV10", "starting_structure": "a calculated one from the Alexandria database"}, "ground_state": {"method": "r²SCAN+rVV10", "program": "our DFT code", "energy_above_hull_meV_per_atom": 17, "magnetic_order": "none"}, "notes_on_the_results": {"notes": ["Charges from +4 to −4 were calculated, in a supercell of 48 atoms whose images lie 11.2 Å apart. There, at one mean-value k-point, away from Γ, VASP relaxed 31 defect structures with PBEsol, and then, with r²SCAN+rVV10, the best at each charge that the defect held. A relaxation stops, often at its first step in the second functional, once it is predicted to gain under 4 meV more in the first or 8 meV in the second, and that gain is counted. One that runs out of steps may have up to 50 meV left. The size correction (after Kumagai and Oba) uses a static permittivity of 7.5. Of three sites it is on the one that is lowest at a charge of −4, by 0.41 and 0.88 eV in PBEsol. Its other charges were started only there, and on another site its levels may differ.", "VASP then ran DD-RSH-CAM on seven of the defect's structures and on the perfect cell, with the atoms held. Those are the states that were stable in r²SCAN or might become so, and the hybrid hasn't tested any other charge. The valence-band top is the perfect cell's highest level, moved by r²SCAN's step from its k-point to the true top, and the gap of 3.7 eV is DD-RSH-CAM's by our DFT code. DD-RSH-CAM's share of exact exchange falls from 100% at short range to 21% at long range, which is the inverse of the crystal's electronic permittivity, and is half way between at 0.4 Å.", "As the Fermi level rises through the gap, the defect's charge goes from +4 to +3, then +2, then +1, then 0. (+4/+3) lies 0.47 eV above the valence-band top and 3.19 eV below the conduction-band bottom. (+3/+2) lies 0.63 eV above the valence-band top and 3.04 eV below the conduction-band bottom. (+2/+1) lies 2.45 eV above the valence-band top and 1.22 eV below the conduction-band bottom. (+1/0) lies 2.56 eV above the valence-band top and 1.11 eV below the conduction-band bottom. No negative state was found to be stable in the gap (though −1 misses by under 0.01 eV).", "Counting from the valence-band top, the study from r²SCAN+rVV10's energies, in HSE06's gap of 2.9 eV, has (+3/+2) at 0.01 eV; (+2/+1) at 1.75 eV; (+1/0) at 1.81 eV. That puts (+3/+2) 2.87 eV, (+2/+1) 1.14 eV and (+1/0) 1.07 eV below HSE06's conduction-band bottom.", "At a charge of 0, it has 2 Mg at 2.74 to 2.82 Å and 2 Cd at 2.82 to 2.85 Å, where Se had 2 Mg at 2.56 Å and 2 Cd at 2.64 Å, and lies 0.4 Å off the site, and 2 Cd atoms have moved 0.8 Å off their sites. At a charge of +1, with one unpaired electron and 48% of the atoms' spin on two Cd, it has 2 Cd at 2.87 to 2.93 Å and 2 Mg at 2.90 to 3.00 Å, where Se had 2 Mg at 2.56 Å and 2 Cd at 2.64 Å. At a charge of +2, it has 1 Cd at 2.83 Å, 2 Mg at 2.94 Å and 3 Se at 2.96 to 3.11 Å, where Se had 2 Mg at 2.56 Å and 2 Cd at 2.64 Å (of which 1 Cd is now 4.74 Å away), and lies 1.6 Å off the site. At a charge of +3, with one unpaired electron and 43% of the atoms' spin on one Cd, it has 3 Se at 2.75 to 2.80 Å, 1 Cd at 3.04 Å and 2 Mg at 3.21 to 3.30 Å, where Se had 2 Mg at 2.56 Å and 2 Cd at 2.64 Å (of which 1 Cd is now 5.26 Å away), and lies 2.0 Å off the site. At a charge of +4, it has 3 Se at 2.59 Å, where Se had 2 Mg at 2.56 Å and 2 Cd at 2.64 Å (of which 2 Mg are now 3.60 to 3.79 Å away and 2 Cd are now 3.55 to 5.86 Å away), and lies 2.6 Å off the site, and 2 Mg atoms have moved 0.9 to 1.0 Å away from the defect's site.", "At a charge of +3 and +4 it has moved so far that it is really an interstitial beside a vacancy. Only the nearest neighbours are listed, so longer bonds may be left out.", "The charges +3 and +1 are stable by 0.08 eV at most, which is within this method's error, so they may not all be stable."], "on_the_method": {"known_error": "This sort of defect wasn't checked systematically, but donors' levels deeper than 0.1 eV were 0.4 eV from measured ones on average, and anion vacancies' 0.2 eV."}}, "run_times": {"this_property": ["Our DFT code, r²SCAN DFPT permittivity and Born charges with their ground state (12 atoms, 60 k-points, further k-points of its own for the field's response): 6.3 min on 4 vCPUs (Intel Xeon Platinum 8259CL).", "Our DFT code, RPA@r²SCAN dielectric matrix at one q-point with its ground state (12 atoms, 3 k-points, 1,340 empty bands, 150 eV screening cutoff): 58 s on 16 vCPUs (AMD EPYC).", "Our DFT code, DD-RSH-CAM single point (12 atoms, 36 k-points): 2.0 min on 16 vCPUs (AMD EPYC).", "Our DFT code, DD-RSH-CAM's screened stand-in single point with band energies (12 atoms, 36 k-points, bands at 1 k-point): 3.0 min on 16 vCPUs (AMD EPYC).", "Our DFT code, r²SCAN single point, 2 runs (12 atoms): 19 s (36 k-points) and 56 s (5×5×5 k-mesh) on 4 vCPUs (Intel Xeon).", "Our DFT code, r²SCAN single point with band energies, 2 runs (12 atoms, 36 k-points): 28 s (bands at 13 k-points) and 73 s (bands at 78 k-points) on 4 vCPUs (Intel Xeon).", "Our DFT code, HSE06 single point with band energies (12 atoms, 36 k-points, bands at 1 k-point): 2.1 min on 16 vCPUs (AMD EPYC).", "Our DFT code, r²SCAN single point with band energies (12 atoms, 4×4×4 k-mesh, bands at 4 k-points): 20 s on 4 vCPUs (AMD EPYC).", "Our DFT code, r²SCAN DFPT Γ-point phonons, permittivity and Born charges with their ground state (12 atoms, 60 k-points, further k-points of its own for the field's response): 1.8 min on 16 vCPUs (AMD EPYC).", "pydefect, finite-size charge corrections, 40 runs: 2 to 3 s each on 4 vCPUs (AMD EPYC), summing to 1.7 min.", "Its runs, timed or not, include those on the perfect crystal, and the semilocal search for the defect's structures."]}}